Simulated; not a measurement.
{"series": "Ta adatoms on faces of Nb", "what_changes": "the face", "about": "These values are gathered from the members' own records, and the series may have further members that aren't given here. A pair of members is compared in the methods that have both. The methods disagree on it if two put it in opposite orders, each by more than any stated margin, and it's otherwise too close to tell if one is within that margin. Signs are counted likewise. A percentage is null where the mean size is within the margin. Agreement between methods doesn't show that they're right.", "quantities": [{"quantity": "barrier for hopping, in the easiest direction, in eV", "methods_and_checks": ["Plane-wave PAW in the DFT code. Sites and paths were searched on a learned potential that was corrected to each member's first method, and were converged in every semilocal one, while any hybrid's values are single points. A barrier for hopping is the highest saddle on the lowest route that was found from the adatom's lowest site to a copy of it, less that site's energy. On flat faces, mostly of metals, r²SCAN+rVV10's barriers have a median error of 26% against 87 measurements, which misses our mark of 20%."], "members": [{"member": "Nb(100)", "r²SCAN+rVV10": 0.803, "PBEsol": 0.957, "RPBE": 0.925}, {"member": "Nb(110)", "r²SCAN+rVV10": 0.414, "PBEsol": 0.409, "RPBE": 0.378}], "agreement": {"margin": 0.02, "all methods": {"on_each_member's_sign": {"agree": 2, "disagree": 0}, "on_each_pair's_order": {"agree": 1, "disagree": 0}}, "PBEsol against r²SCAN+rVV10": {"on_each_member's_sign": {"agree": 2, "disagree": 0}, "on_each_pair's_order": {"agree": 1, "disagree": 0}, "mean_difference": 0.0745, "mean_absolute_difference_as_percent_of_the_mean_size": 13.1, "mean_absolute_difference_in_changes_between_members_as_percent_of_their_mean_size": 40.9}, "RPBE against r²SCAN+rVV10": {"on_each_member's_sign": {"agree": 2, "disagree": 0}, "on_each_pair's_order": {"agree": 1, "disagree": 0}, "mean_difference": 0.043, "mean_absolute_difference_as_percent_of_the_mean_size": 13.0, "mean_absolute_difference_in_changes_between_members_as_percent_of_their_mean_size": 40.6}}}, {"quantity": "adsorption energy, in eV", "methods_and_checks": ["Plane-wave PAW in the DFT code. Sites and paths were searched on a learned potential that was corrected to each member's first method, and were converged in every semilocal one, while any hybrid's values are single points. An adsorption energy is from the clean slab and the free atom, and is negative where the atom binds. Against 26 measured adsorption energies of metal atoms, nearly all on metals, r²SCAN+rVV10's median error is 26% (0.53 eV; always guessing the measured median gives 15%), and it binds too strongly in 21. That misses our mark of 10%."], "members": [{"member": "Nb(100)", "r²SCAN+rVV10": -7.404, "PBEsol": -8.264, "RPBE": -6.794}, {"member": "Nb(110)", "r²SCAN+rVV10": -6.357, "PBEsol": -6.971, "RPBE": -5.742}], "agreement": {"margin": 0.02, "all methods": {"on_each_member's_sign": {"agree": 2, "disagree": 0}, "on_each_pair's_order": {"agree": 1, "disagree": 0}}, "PBEsol against r²SCAN+rVV10": {"on_each_member's_sign": {"agree": 2, "disagree": 0}, "on_each_pair's_order": {"agree": 1, "disagree": 0}, "mean_difference": -0.737, "mean_absolute_difference_as_percent_of_the_mean_size": 10.7, "mean_absolute_difference_in_changes_between_members_as_percent_of_their_mean_size": 23.5}, "RPBE against r²SCAN+rVV10": {"on_each_member's_sign": {"agree": 2, "disagree": 0}, "on_each_pair's_order": {"agree": 1, "disagree": 0}, "mean_difference": 0.613, "mean_absolute_difference_as_percent_of_the_mean_size": 8.9, "mean_absolute_difference_in_changes_between_members_as_percent_of_their_mean_size": 0.5}}}]}